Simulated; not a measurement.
{"formula": "Ca3Au2Bi", "space_group": "P-3m1", "property": "orbital make-up of the electronic states", "method": {"name": "r²SCAN, with Löwdin's projections of the states", "program": "our DFT code", "known_error": "In our tests on 61 crystals, our DFT code and VASP agreed within 0.05 eV on a centre and 1 point on a share nine times in ten, but another choice of orbitals often changes a share by 10 to 60% of itself, and typically moves a centre by 0.1 eV, or by 0.3 for an early metal's d and 0.7 for a metal's p."}, "notes": ["Our DFT code projects the states on free atoms' orbitals, made orthogonal by Löwdin's method, and our own script averages over energy, so counts and shares are approximate.", "A shell's centre is the mean energy of the middle 80% of its filled states, over all its element's atoms, and its marks are the means around their 10% and 90% points. Its count includes its share of the bonds, so a formally empty shell has one too.", "Energies are from the Fermi level, and states are counted down to −12 eV, or −17 for Bi 6s and Bi 6p. A shell may have gaps between its marks, so its centre is a mean and needn't be a level. Weight in a distant band can pull a mark far out, and the centre too.", "Densities of states are of both spins, and are converged to about 5%, except beside narrow peaks and in dips. Those at the Fermi level are averaged over about 0.1 eV, so beside a steep edge they take in its tail.", "The empty d shell of Ca is projected on for the shares, and not for the counts.", "The d shell of Ca is wide enough to take in part of the neighbours' states, so its weight at the Fermi level can be too high.", "These states are calculated without spin–orbit coupling, which would split Au 5d and Bi 6p."], "caution": "Some of these results are doubtful; see the notes after them.", "values": {"filled_shells": {"Au 5d": {"electrons_per_atom": 9.9, "centre_eV": -4.64, "lower_mark_eV": -5.1, "upper_mark_eV": -4.1}, "Bi 6s": {"electrons_per_atom": 1.8, "centre_eV": -11.08, "lower_mark_eV": -11.2, "upper_mark_eV": -9.4}, "Bi 6p": {"electrons_per_atom": 4.8, "centre_eV": -2.36, "lower_mark_eV": -4.5, "upper_mark_eV": -1.3}}, "states_at_the_fermi_level_per_eV_per_atom": 0.27, "mean_states_per_eV_per_atom_in_ranges_from_the_fermi_level": {"−1.5 to 0 eV": 0.24, "−0.3 to 0 eV": 0.22, "0 to 0.3 eV": 0.47, "0 to 1.5 eV": 0.52}, "shares_at_the_fermi_level_percent": {"Ca 3d": 44, "Bi 6p": 7, "Au 5d": 3, "Bi 6s": 1, "the rest": 45}, "states_at_the_fermi_level_per_eV_per_atom_of_its_element": {"Ca 3d": 0.24, "Au 5d": 0.025, "Bi 6s": 0.01, "Bi 6p": 0.11}}, "structure": {"cell": {"a": 5.167, "c": 13.652}, "sites": [["Ca", "2c", 0, 0, 0.2371], ["Ca", "2d", "1/3", "2/3", 0.0785], ["Ca", "2d", "1/3", "2/3", 0.579], ["Au", "1a", 0, 0, 0], ["Au", "1b", 0, 0, 0.5], ["Au", "2d", "1/3", "2/3", 0.8617], ["Bi", "2d", "1/3", "2/3", 0.3295]], "relaxed_in": "r²SCAN", "starting_structure": "a calculated one from the Alexandria database"}, "ground_state": {"method": "r²SCAN", "program": "our DFT code", "energy_above_hull_meV_per_atom": 57, "magnetic_order": "none"}, "notes_on_the_results": {"notes": ["Within 1.5 eV of the Fermi level the density of states, per eV and atom and averaged over about 0.1 eV, is highest (0.74) at the upper end of that range. Within 1.5 eV of the Fermi level it is lowest (0.13) at −1.00 eV.", "The rest of the states lies in shells that aren't named, such as most elements' outer s, or in no orbital, as between the atoms. At the Fermi level it is so large that the named shells are a poor description. Most metals' empty p shells aren't projected on, so their neighbours' counts and shares take in part of that weight.", "The remaining notes are on the crystal's structure and ground state.", "Spin–orbit coupling takes the ground state's density of states at the Fermi level from 0.27 to 0.33 per eV per atom."]}, "run_times": {"this_property": ["Our DFT code, r²SCAN single point with density of states, 2 runs (12 atoms, 192 k-points, 1,125-point k-mesh for the density of states): 25 to 26 s each on 16 vCPUs (AMD EPYC).", "Of these, the runs added for the analysis of the shells (methods run: r²SCAN) used 6.7 vCPU-minutes.", "Of these, the runs added for the analysis of the Fermi level (methods run: r²SCAN) used 6.9 vCPU-minutes.", "A calculation may also rest on runs that weren't added for it."]}}